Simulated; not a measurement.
{"formula": "Cs3Sr2Br4Cl3", "space_group": "Imm2", "property": "relaxed structure and formation energy", "method": {"name": "r²SCAN+rVV10", "program": "dft"}, "notes": ["A learned potential took the relaxation's first steps, and DFT finished it. No distortion of lower symmetry was looked for, except any that an order of spins or orbitals brings, so the crystal may be unstable against one.", "The hull is built from a list of measured and predicted phases of these elements, in the same method. Most of those were relaxed by a learned potential and then loosely by DFT, which in a few left the potential's cell as it was.", "A label such as Cs1 counts that element's sites, in the structure's order.", "The formation energy is relative to bcc Cs, fcc Sr (ferromagnetic in r²SCAN+rVV10, unlike the real metal; the moments lower that metal by about 8 meV per Sr atom), solid Br₂ and Cl₂ molecules.", "Our list of phases has no other structure of this formula, so none was compared.", "The gap of a halide in r²SCAN+rVV10 is typically 25 to 35% too narrow, by our tests."], "structure": {"cell": {"a": 5.607, "b": 29.138, "c": 5.892}, "sites": [["Cs", "2a", 0, 0, 0], ["Cs", "4d", 0, 0.1797, 0.0435], ["Sr", "4d", 0, 0.4027, 0.0408], ["Br", "4d", 0, 0.3005, 0.0386], ["Br", "4d", 0, 0.4088, 0.5418], ["Cl", "2b", 0, 0.5, 0.0542], ["Cl", "4d", 0, 0.0954, 0.5502]], "relaxed_in": "r²SCAN+rVV10", "before_relaxation": {"source": "a calculated one from the Alexandria database", "space_group": "Imm2", "cell": {"a": 5.71, "b": 29.784, "c": 6.047}, "sites": [["Cs", "2a", 0, 0, 0], ["Cs", "4d", 0, 0.1814, 0.078], ["Sr", "4d", 0, 0.4031, 0.0762], ["Br", "4d", 0, 0.3016, 0.0721], ["Br", "4d", 0, 0.4072, 0.5782], ["Cl", "2b", 0, 0.5, 0.0992], ["Cl", "4d", 0, 0.0966, 0.5936]]}}, "values": {"formation_energy_eV_per_atom": -2.398, "energy_above_hull_meV_per_atom": 45, "cohesive_energy_eV_per_atom": 3.74, "band_gap_eV": 5.06, "gap_is_direct": false, "least_direct_gap_eV": 5.1, "density_g_per_cm3": 3.45, "volume_Å3_per_atom": 40.11, "magnetic_order": "none", "dimensions_of_bonding": 3, "is_polar": true, "nearest_neighbours_Å": {"Sr–Cl": 2.8, "Sr–Br": 2.95, "Cs–Br": 3.52, "Cs–Cl": 3.81}, "neighbours": {"Cs1": "8 Cl (4 at 3.84, 2 at 4.27 and 2 at 4.30 Å) and 4 Br at 3.87 Å [CsCl₈Br₄ cuboctahedron]", "Cs2": "7 Br at 3.52 to 4.13 Å and 2 Cl at 3.81 and 3.87 Å", "Sr": "3 Cl (2 at 2.80 and 1 at 2.83 Å) and 3 Br (1 at 2.95, 1 at 2.96 and 1 at 2.98 Å) [SrCl₃Br₃ octahedron, angles 85 to 94°]", "Br1": "1 Sr at 2.98 Å and 5 Cs (1 at 3.52, 2 at 4.09 and 2 at 4.13 Å)", "Br2": "2 Sr at 2.95 and 2.96 Å (173° apart) and 4 Cs (2 at 3.81 and 2 at 3.87 Å)", "Cl1": "2 Sr at 2.83 Å (177° apart) and 4 Cs (2 at 3.84 and 2 at 4.30 Å)", "Cl2": "2 Sr at 2.80 Å (177° apart) and 4 Cs at 3.81 to 4.27 Å"}, "lowest_mixture_of_other_formulas": [{"formula": "CsBr", "space_group": "Pm-3m", "share_of_atoms": 0.444, "formation_energy_eV_per_atom": -2.06, "structure_is_from": "the Materials Project"}, {"formula": "SrBrCl", "space_group": "Pnma", "share_of_atoms": 0.333, "formation_energy_eV_per_atom": -2.713, "structure_is_from": "our own calculations"}, {"formula": "CsSr2Cl5", "space_group": "P2_1/c", "share_of_atoms": 0.222, "formation_energy_eV_per_atom": -2.806, "structure_is_by_analogy": true}], "energy_above_that_mixture_meV_per_atom": 45}, "notes_on_the_results": {"notes": ["Through its 3 Br and 3 Cl, Sr shares corners with 5 Sr (Sr–Cl/Br–Sr 173 to 177°). That count leaves out Cs.", "No moments survive from a start with parallel spins.", "The band gap is indirect, from the zone-boundary point k = (0.5, 0, 0.5) to Γ. The least direct gap lies at Γ. Here k is in the reciprocal axes of the conventional cell."], "on_the_method": {"known_error": "On compounds with a large volume per atom in our tests, it missed measured formation enthalpies by 0.06 eV per atom and volumes by 1.7% on average. Its competing phases and elements may have used any of our builds. Put on one zero, their energies agreed within 0.13 meV per atom in nine of ten, but about one magnetic run in fifty ended in another state."}}, "run_times": {"relaxation_and_ground_state": ["The learned potential PET-MAD, first guess at the structure, which DFT may not use (12 atoms): 14 s on 4 vCPUs (Intel Xeon).", "r²SCAN+rVV10 single point (12 atoms, 25 k-points, spin-polarised): 26 s on 4 vCPUs (Intel Xeon).", "r²SCAN+rVV10 relaxation, 2 runs (12 atoms): 15 s (80 k-points, 2 steps) and 24 s (25 k-points, 8 steps) on 16 vCPUs (Intel Xeon).", "r²SCAN+rVV10 single point with band energies (12 atoms, 25 k-points, bands at 42 k-points): 48 s on 16 vCPUs (Intel Xeon).", "r²SCAN+rVV10 single point with band energies (12 atoms, 25 k-points, bands at 16 k-points): 24 s on 4 vCPUs (Intel Xeon).", "Together these used 27 vCPU-minutes."]}}